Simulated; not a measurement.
{"formula": "TlAgTiBr6", "space_group": "P312", "property": "refractive index and optical absorption", "method": {"name": "r²SCAN+rVV10 by independent particles, moved to HSE06's gap, without excitons, local fields, phonons or spin–orbit coupling", "program": "dft", "known_error": "In our tests on 54 crystals with direct gaps over 1.2 eV, it missed the refractive index measured below the gap by 3% on average, while Abbe numbers were about a quarter too high, and absorption near the edge was often only half the measured."}, "notes": ["If p, d or f levels of Tl form a band edge, spin–orbit coupling mixes them, which can brighten a weak or forbidden transition, though not one that parity forbids.", "The onsets share the error of HSE06's gap. In our tests on nine compounds of Cu with an early transition metal, HSE06 was usually too wide, by 0.3 eV on average, and in two such oxides of Ag it was within 0.25.", "In our tests on five halides of Tl or Pb, HSE06's gap with the coupling was 0.4 to 1.0 eV narrower than the measured one.", "Coordinates of k are in the reciprocal axes of the conventional cell.", "The remaining notes are on the crystal's structure and ground state.", "r²SCAN+rVV10 puts Cu's and Ag's filled d levels too high, so such a compound's gap is typically 1 to 2 eV too narrow, and can close."], "caution": "Some of these results are doubtful; see the notes after them.", "values": {"refractive_index_at_long_wavelengths": 2.3, "electronic_permittivity": 5.29, "refractive_index_at_589_nm": 2.46, "refractive_index_at_589_nm_by_polarisation": {"across c": 2.43, "along c": 2.54}, "birefringence_at_long_wavelengths": 0.057, "birefringence_at_589_nm": 0.11, "abbe_number": null, "onset_of_direct_absorption_at_1_per_μm_eV": 1.85, "onset_above_band_gap_eV": 0.22, "onset_of_direct_absorption_at_10_per_μm_eV": 1.95, "direct_absorption_at_589_nm_per_μm": 21, "efficiency_of_an_ideal_solar_cell_0.5_μm_thick_by_direct_absorption_percent": 22.3}, "structure": {"cell": {"a": 7.078, "c": 6.567}, "sites": [["Tl", "1a", 0, 0, 0], ["Ag", "1d", "1/3", "2/3", 0.5], ["Ti", "1f", "2/3", "1/3", 0.5], ["Br", "6l", 0.3917, 0.0329, 0.725]], "relaxed_in": "r²SCAN+rVV10", "starting_structure": "a calculated one from the Alexandria database"}, "ground_state": {"method": "r²SCAN+rVV10", "program": "dft", "energy_above_hull_meV_per_atom": 66, "magnetic_order": "none"}, "notes_on_the_results": {"notes": ["Every transition is moved up by 0.84 eV, which makes the least direct gap 1.82 eV, as in HSE06. The band gap in HSE06 is 1.63 eV, and without phonons nothing is absorbed between the two.", "The transition across r²SCAN+rVV10's least direct gap, at a point near k = (0.66, −0.32, 0.06), is forbidden or nearly so: its Kane energy 2|p|²/m is under 0.01 eV. No transition at that point up to 3.0 eV higher has a mean Kane energy of 1 eV.", "The polarisations' onsets lie close together: their spread, from where one reaches 1 per μm to where all do, is 0.08 eV.", "Up to 9 eV, the mean ε₂, smoothed by 0.1 eV, has 5 peaks, of which the lowest in energy and the most prominent are 4.2 at 2.1 eV, 5.4 at 3.1 eV, 4.4 at 5.6 eV and 4.6 at 6.7 eV.", "Light of 589 nm lies above the direct gap, so the index there is the real part of a complex one, which we haven't tested and which can change fast with the wavelength. The mean index doesn't rise from 656 nm to 486, where it is 3.06 and 2.22, so it has no Abbe number.", "Sunlight (AM1.5G) offers 24.7 mA/cm² above the band gap of 1.63 eV, of which a film 500 nm thick on a mirror, with no reflection at its front, absorbs 18.3 by direct transitions. With only the radiative loss of a perfect absorber with that gap, a film's efficiency would be 22.3%.", "Spin–orbit coupling, which is left out, narrows the least direct gap by 0.10 eV, and may move the onsets by as much."]}, "run_times": {"this_property": ["HSE06 single point with band energies (9 atoms, 4×4×4 k-mesh, bands at 2 k-points): 41 s on 16 vCPUs (Intel Xeon).", "r²SCAN+rVV10 single point with independent-particle optics (9 atoms, 150 k-points, 98 bands, k·p interpolation between the k-points): 52 s on 4 vCPUs (Intel Xeon).", "r²SCAN+rVV10 single point with independent-particle optics (9 atoms, 150 k-points, 1 k-point for the optics, 21 empty bands): 35 s on 4 vCPUs (Intel Xeon).", "Together these used 17 vCPU-minutes."]}}